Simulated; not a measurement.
{"formula": "Ni3Si2", "space_group": "Fdd2", "property": "orbital make-up of the electronic states", "method": {"name": "r²SCAN, with Löwdin's projections of the states", "program": "our DFT code", "known_error": "In our tests on 61 crystals, our DFT code and VASP agreed within 0.05 eV on a centre and 1 point on a share nine times in ten, but another choice of orbitals often changes a share by 10 to 60% of itself, and typically moves a centre by 0.1 eV, or by 0.3 for an early metal's d and 0.7 for a metal's p."}, "notes": ["Our DFT code projects the states on free atoms' orbitals, made orthogonal by Löwdin's method, and our own script averages over energy, so counts and shares are approximate.", "A shell's centre is the mean energy of the middle 80% of its filled states, over all its element's atoms, and its marks are the means around their 10% and 90% points. Its count includes its share of the bonds, so a formally empty shell has one too.", "Energies are from the Fermi level, and states are counted down to −12 eV, or −17 for Si 3p. A shell may have gaps between its marks, so its centre is a mean and needn't be a level. Weight in a distant band can pull a mark far out, and the centre too.", "Densities of states are of both spins, and are converged to about 5%, except beside narrow peaks and in dips. Those at the Fermi level are averaged over about 0.1 eV, so beside a steep edge they take in its tail.", "The rest of the states lies in shells that aren't named, such as most elements' outer s, or in no orbital, as between the atoms. Most metals' empty p shells aren't projected on, so their neighbours' counts and shares take in part of that weight."], "structure": {"cell": {"a": 8.294, "b": 11.571, "c": 4.47}, "sites": [["Ni", "8a", 0, 0, 0], ["Ni", "16b", 0.0509, 0.1048, 0.4933], ["Si", "16b", 0.0328, 0.199, 0.9566]], "relaxed_in": "r²SCAN", "starting_structure": "a calculated one from the Alexandria database"}, "values": {"filled_shells": {"Ni 3d": {"electrons_per_atom": 8.9, "centre_eV": -2.83, "lower_mark_eV": -5.0, "upper_mark_eV": -1.3}, "Si 3p": {"electrons_per_atom": 3.0, "centre_eV": -5.77, "lower_mark_eV": -10.0, "upper_mark_eV": -2.0}}, "states_at_the_fermi_level_per_eV_per_atom": 0.29, "mean_states_per_eV_per_atom_in_ranges_from_the_fermi_level": {"−1.5 to 0 eV": 0.63, "−0.3 to 0 eV": 0.2, "0 to 0.3 eV": 0.38, "0 to 1.5 eV": 0.36}, "shares_at_the_fermi_level_percent": {"Ni 3d": 63, "Si 3p": 25, "the rest": 12}, "states_at_the_fermi_level_per_eV_per_atom_of_its_element": {"Ni 3d": 0.3, "Si 3p": 0.18}}, "ground_state": {"method": "r²SCAN", "program": "our DFT code", "energy_above_hull_meV_per_atom": 80, "magnetic_order": "none"}, "notes_on_the_results": {"notes": ["Within 1.5 eV of the Fermi level the density of states, per eV and atom and averaged over about 0.1 eV, is highest (1.88) at −1.35 eV. Within 1.5 eV of the Fermi level it is lowest (0.17) at −0.25 eV.", "The remaining notes are on the crystal's structure and ground state.", "Another structure of this formula, one from the Materials Project in space group Cmcm, lies 76 meV per atom below the crystal."]}, "run_times": {"this_property": ["Our DFT code, r²SCAN single point with density of states (10 atoms, 10×10×10 k-mesh, 18×18×18 k-mesh for the density of states): 75 s on 16 vCPUs (AMD EPYC)."]}}